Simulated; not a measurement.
{"formula": "MnPt2Zn", "space_group": "P4/mmm", "property": "optical response and colour of a metal", "method": {"name": "r²SCAN", "program": "dft", "known_error": "In our tests on 21 metals, its reflectance near 633 nm missed the measured one by 4 percentage points in the median, but by 19 to 28 in copper, TiN and AuAl₂, and in an earlier test by 38 in VN."}, "notes": ["The spectrum is that of independent particles, without local fields or spin–orbit coupling. The free electrons' damping isn't calculated, but taken as 0.1 eV. The transitions between bands are smeared by 0.1 eV, and their lifetimes, which would smooth peaks and dips, are left out.", "A reflectance is a flat surface's at normal incidence, and the colour is that of its mirror reflection in daylight. They and ε are means over polarisations. The film is free-standing and has that mean ε, and the sunlight is AM1.5G. The sphere is far smaller than the wavelength, and a value for a range is a mean over photon energy. The dip is the lowest clear local minimum from 390 to 750 nm, and its place is only rough.", "These are the figures of the magnetic order that is given, and can change much with that order. The plasma energy and colour can be far off if the moments are false.", "The lowest plasmon is taken as the first energy at which ε₁ rises through zero with an ε₂ under 2, or under 5 if that zero is sharp.", "The remaining notes are on the crystal's structure and ground state.", "r²SCAN can give a metal moments that are too large, or that the real one lacks, and can choose the wrong order."], "caution": "The crystal's structure or ground state is in some doubt; see the notes after the results.", "values": {"unscreened_plasma_energy_of_free_electrons_eV": 5.2, "least_unscreened_plasma_energy_over_polarisations_eV": 4.67, "polarisation_of_plasmon_and_onset": "along c", "lowest_plasmon_eV": null, "interband_onset_eV": null, "reflectance_percent": {"450 nm": 51, "550 nm": 54, "633 nm": 59, "650 nm": 59}, "permittivity_at_633_nm": {"ε1": -4.5, "ε2": 21}, "dip_in_reflectance": {"wavelength_nm": 400, "reflectance_percent": 46}, "interband_ε2": {"0.5 eV": 69, "0.75 eV": 42, "1 eV": 35, "1.25 eV": 25, "1.5 eV": 21, "2 eV": 20, "3 eV": 13, "5 eV": 6.9}, "plasmonic_quality_−ε1/ε2_at_633_nm": 0.22, "colour_CIELAB": {"L*": 79, "a*": 2, "b*": 4, "C*": 4}, "sunlight_absorbed_by_an_opaque_piece_percent": 38, "daylight_through_a_10_nm_film_percent": 25, "width_of_hyperbolic_range_eV": 0.0, "absorption_of_a_small_sphere_in_water_um2_per_um3": {"400 to 700 nm": 16, "700 to 1350 nm": 5.0}, "mean_interband_ε2_from_800_to_2500_nm": 35}, "structure": {"cell": {"a": 4.042, "c": 3.554}, "sites": [["Mn", "1a", 0, 0, 0], ["Pt", "2e", 0, 0.5, 0.5], ["Zn", "1c", 0.5, 0.5, 0]], "relaxed_in": "r²SCAN", "starting_structure": "a calculated one from the Alexandria database"}, "ground_state": {"method": "r²SCAN", "program": "dft", "energy_above_hull_meV_per_atom": 23, "magnetic_order": "antiferromagnetic"}, "notes_on_the_results": {"notes": ["The free electrons' plasma energy is 5.20 eV (4.7 across c and 6.1 along c). The plasmon is given for light polarised along c, where the crystal conducts best. That polarisation's ε₁ first rises through zero at 3.03 eV, but with an ε₂ of 10 that is too damped to count as a plasmon. That polarisation has no plasmon up to 24 eV.", "For light polarised along c, the ε₂ of the transitions between bands is already over 1 at 0.3 eV, the lowest energy that is looked at, so no onset is given.", "The absorption of a small sphere of it in water has no strong, clear peak between 0.5 and 5 eV, but rises to 73 μm² per μm³ by 5 eV. The sphere's plasmon needs ε₁ near −3.5 and a small ε₂.", "From 3.03 eV to 3.46 eV, ε₁ is negative for one polarisation and positive for another, and that is the widest of several such stretches. But to count as hyperbolic it has to be larger in size than ε₂ in both, and no such range is 0.05 eV wide. Within that stretch it comes nearest at 3.34 eV, where ε is −2.1 + 15i across c and 1.9 + 14i along c.", "The remaining notes are on the crystal's structure and ground state.", "The crystal lies 23 meV per atom above another structure of this formula, one from the Materials Project in space group I4/mmm."]}, "run_times": {"this_property": ["r²SCAN single point with independent-particle optics (8 atoms, 720 k-points, 360-point k-mesh for the optics, 133 bands, k·p interpolation between the k-points, spin-polarised): 2.2 min on 4 vCPUs (AMD EPYC)."]}}